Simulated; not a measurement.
{"formula": "PrFe4Sb12", "space_group": "Im-3", "property": "surface energy and work function", "of": {"face": "(1 1 1)", "terminations": ["PrSb3 (out of PrSb6), with 3 Sb at 0.91 Å beneath it as cut", "3 Sb (out of PrSb6), with 3 Sb at 0.91 Å beneath it as cut"]}, "method": {"name": "r²SCAN on a slab", "program": "our DFT code", "known_error": "In our r²SCAN tests on four faces of Fe and Ni, work functions were 0.25 to 1.0 eV too low, and Fe's mean surface energy matched measurement; other magnets' are untested."}, "notes": ["The slab was started in the crystal's magnetic order, and no other was tried at the face.", "The surface stress is rough: in our test on one face of a metal, it went from 0.8 to 1.9 N/m with the mesh and the thickness.", "The moments are sizes, for each element's outermost atoms, however deep those lie. Each is within a sphere whose radius is about 0.4 of its atom's shortest bond, so a change in that bond at the face changes the value by that alone.", "The cut shares one plane's atoms unevenly between the two sides, and a face that ends in a whole plane can have very different values.", "The cut breaks 8.2 Fe–Sb (2.56 Å), 4.1 Pr–Sb (3.42 Å) and 4.1 Sb–Sb (3.01 Å) bonds per nm², for the two new faces together.", "The slab's two sides differ, so its energy and stress are their means, and any pair of numbers is in the order of the terminations.", "The slab is bare and stoichiometric. A learned potential (PET-OMat) chose its cut and starting positions, from which r²SCAN relaxed it, with its middle held. A reconstruction may have been missed, and no other thickness was tried.", "The values leave out spin–orbit coupling.", "The remaining notes are on the crystal's structure and ground state.", "Pr is calculated as trivalent, with its 4f electrons held in the core, so their moment and levels are left out. Its PAW file is pslibrary's, regenerated with an added f projector that was set by agreement with VASP.", "r²SCAN puts the magnetic metals Cr, Fe and Co too low in energy beside many of their compounds, so one that has been made can seem unstable, most of all where that element is among its competing phases.", "The ground state's values with spin–orbit coupling are our DFT code's without it, plus the changes that VASP finds in r²SCAN, since our DFT code can't add it with our PAW files that hold 4f electrons in the core.", "r²SCAN can give a metal moments that are too large, or that the real one lacks, and can choose the wrong order."], "caution": "Some of these results are doubtful; see the notes after them.", "structure": {"cell": {"a": 9.18}, "sites": [["Pr", "2a", 0, 0, 0], ["Fe", "8c", 0.25, 0.25, 0.25], ["Sb", "24g", 0, 0.1608, 0.3358]], "relaxed_in": "r²SCAN", "starting_structure": "a calculated one from the Materials Project", "slab": {"atoms": 68, "thickness_A": 10.6, "surface_cell": {"a": 12.98, "b": 12.98, "gamma": 60.0}}}, "values": {"mean_surface_energy_J_per_m2": 0.84, "work_function_eV": [4.28, 4.62], "mean_tensile_surface_stress_averaged_over_directions_N_per_m": 0.2, "outer_atoms_move_out_from_slab_middle_A": [{"Pr": -0.47, "Sb": 0.09}, {"Sb": 0.06}], "moment_within_spheres_of_topmost_atoms_μB": [{"Fe": {"least": 2.5, "greatest": 3.06}}, {"Fe": {"least": 2.53, "greatest": 3.14}}], "their_moment_within_spheres_in_the_crystal_μB": [{"Fe": 1.23}, {"Fe": 1.23}]}, "ground_state": {"method": "r²SCAN", "program": "our DFT code", "energy_above_hull_meV_per_atom": 60, "magnetic_order_without_4f_moments": "antiferromagnetic"}, "notes_on_the_results": {"notes": ["Those differ slightly, which adds to the error of any difference between the runs, and can by itself fail a check.", "Another cut of this face gives 0.87 J/m², as the mean of its two sides."]}, "run_times": {"this_property": ["The learned potential PET-OMat, first guess at the structure, which DFT may not use (34 atoms): 9 s on 4 vCPUs (AMD EPYC).", "The learned potential PET-OMat, screening and relaxations of candidate slabs, 3 runs (at most 96 atoms): from 89 s (1 face) to 2.2 min (3 faces) on 16 vCPUs (Intel Xeon), summing to 5.3 min.", "Our DFT code, r²SCAN relaxation in a fixed cell, 6 runs (68 atoms, spin-polarised, cell with vacuum): from 5.5 min (9 k-points, 7 steps) to 42 min (9 k-points, 30 steps) on 16 vCPUs, summing to 1.9 h.", "Our DFT code, r²SCAN single point, 8 runs (spin-polarised): from 5.3 min (68 atoms, 25 k-points, cell with vacuum) to 16 min (68 atoms, 30 k-points, cell with vacuum) on 16 vCPUs (AMD EPYC), summing to 75 min.", "Our DFT code, r²SCAN single point (68 atoms, 25 k-points, spin-polarised, cell with vacuum): 13 min on 32 vCPUs (AMD EPYC).", "Together these used 58 vCPU-hours.", "These runs were for 6 cuts of its faces together."]}}